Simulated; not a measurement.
{"material": "amorphous Mg₀.₆Hf₀.₄O₁.₄ on monolayer WS₂", "family": "amorphous insulators on monolayer channels", "design": {"channel": "WS2", "host": "Mg", "guest": "Hf", "share": 0.4, "nitrogen": 0}, "what": "one periodic stack of amorphous Mg₀.₆Hf₀.₄O₁.₄ and monolayer WS₂, with two interfaces", "formula": "Hf21Mg31W12H8O77S24", "method": "A stack is periodic, with one perfect trigonal prismatic sheet of 12 formula units between the two faces of a film of the insulator. The film was melted and quenched alone by the learned potential PET-MAD, with every mass set to 25 u, and four hydrogens on each face, which extra anions balance (two H₂O in an oxide). Restraints kept it within 21 Å, the anions apart, and each hydrogen on an anion near its face. That potential, with D3's dispersion, laid the sheet on the film and set the stack's height. Then r²SCAN+rVV10 relaxed its atoms for up to about eight steps at Γ, and r²SCAN at one other k-point lined up the sheet and the film's middle by the potentials at their atoms. The insulator's edges are medians over 6 cells of the glass alone, which PET-MAD quenched and r²SCAN relaxed. They are from PBE0 with 1/ε∞ of exact exchange, in one snapshot of PET-MAD's zero-point and 300 K vibrations. The sheet is cut from the 2H crystal, as r²SCAN+rVV10 relaxes that. Its edges are the free sheet's in HSE06, each moved as spin–orbit coupling moves r²SCAN's. The code is our DFT code, but for the crystal, the spin–orbit shifts and the glass's ε∞, which are VASP's.", "check_against_measurements": {"summary": "This method failed its check, against 20 barriers for holes by photoemission on MoS₂ and WS₂ of one or more layers. A change of insulator was 1.31 eV off (root mean square), where 0.5 was allowed and predicting no change gives 1.28. The values were 1.0 eV off, and the worst, one each of TiO₂ and ZnO, 2.5 eV. Three changes of channel on silica were 0.95 eV off, against 0.57. Six conduction edges by internal photoemission were from 0.4 eV too low to 1.4 eV too high. These figures are from before hydrogen was tethered to the anions in the melt. The channel's gap, which the barrier for electrons subtracts, is unchecked, as are the density, the permittivity and the bonds.", "properties": {}}, "caveats": ["The barriers rest on the dipoles of the film's faces, which the potential and the assumed amount of hydrogen set, and the standard errors leave that out. The potential feels no long-range field, and nothing keeps a film unpolarised. So a stack's barriers are for the film's middle, between faces whose own can differ by 2 eV. An insulator that is grown on a sheet may meet it quite differently, and its screening of the sheet's gap isn't included.", "A stack has a gap if r²SCAN gives it over 0.3 eV at its one k-point. The others are averaged in, and the mean is unsound if they are the majority.", "By our own rule, a cell is partly crystallised if its cations' strongest Bragg peak is over half a perfect crystal's. Glassy ones have 0.15 to 0.4 of it, and some lie between.", "The hybrid's gaps of these glasses can miss those of real films by about 2 eV either way. Silica's is 9.9 eV against a measured 8.9 (Afanas'ev and Stesmans, 2000).", "The quick quench leaves defects in some films, such as molecules of water, or silicon with under four anions."], "this_stack": {"electron_barrier_ev": 2.65, "hole_barrier_ev": 1.472, "r2scan_gap_at_one_k_point_ev": 2.178}, "mean_of_all_stacks": {"electron_barrier_ev": 2.635, "hole_barrier_ev": 1.485, "percent_with_a_gap": 100.0}, "partly_crystallised": false, "strongest_bragg_peak_of_the_cations": 0.472, "closest_pair_across_without_hydrogen": {"atoms": "S–O", "angstrom": 3.01}, "hydrogens_on_no_anion": 0, "oxygens_with_two_or_more_hydrogens": 0, "quench_ps": 14.7, "structure_from_learned_potential": {"lattice_angstrom": [[10.97, 0.0, 0.0], [-5.485, 9.5, 0.0], [0.0, 0.0, 25.965]], "sites_fractional": [["W", 0.18, 0.6833, 0.0604], ["S", 0.8476, 0.3514, 0.9998], ["S", 0.847, 0.3502, 0.1202], ["W", 0.3484, 0.0177, 0.0609], ["S", 0.0138, 0.6837, 0.0006], ["S", 0.0138, 0.6838, 0.1207], ["W", 0.1806, 0.1852, 0.0608], ["S", 0.848, 0.8501, 1.0], ["S", 0.8463, 0.8511, 0.1201], ["W", 0.3468, 0.5166, 0.0602], ["S", 0.015, 0.1844, 0.9998], ["S", 0.0127, 0.1838, 0.1203], ["W", 0.5144, 0.8514, 0.0598], ["S", 0.181, 0.5178, 1.0], ["S", 0.1807, 0.5172, 0.1202], ["W", 0.5138, 0.3502, 0.0606], ["S", 0.1812, 0.0178, 0.0019], ["S", 0.1803, 0.0171, 0.1207], ["W", 0.6809, 0.6838, 0.06], ["S", 0.3474, 0.3504, 0.0005], ["S", 0.3476, 0.3516, 0.1209], ["W", 0.8481, 0.0177, 0.0595], ["S", 0.5138, 0.6837, 0.0001], ["S", 0.5141, 0.6848, 0.1195], ["W", 0.6807, 0.1847, 0.0597], ["S", 0.3467, 0.8507, 0.0004], ["S", 0.3477, 0.8504, 0.1202], ["W", 0.8471, 0.5169, 0.0605], ["S", 0.5126, 0.1834, 0.0002], ["S", 0.5149, 0.1839, 0.1207], ["W", 0.013, 0.8495, 0.0608], ["S", 0.6803, 0.5167, 0.0003], ["S", 0.6806, 0.518, 0.1205], ["W", 0.0138, 0.3506, 0.06], ["S", 0.6805, 0.0171, 0.9995], ["S", 0.6826, 0.0192, 0.1189], ["O", 0.026, 0.0222, 0.4886], ["O", 0.3792, 0.1141, 0.6947], ["O", 0.7256, 0.8739, 0.5015], ["Hf", 0.9871, 0.6353, 0.5608], ["O", 0.6899, 0.3686, 0.3828], ["Mg", 0.5626, 0.9148, 0.3593], ["O", 0.6833, 0.0754, 0.5972], ["Mg", 0.0215, 0.846, 0.4682], ["O", 0.9376, 0.1873, 0.7002], ["O", 0.3933, 0.9198, 0.3917], ["O", 0.2715, 0.8461, 0.7084], ["Hf", 0.1858, 0.9533, 0.6551], ["Hf", 0.093, 0.8515, 0.824], ["O", 0.8175, 0.5423, 0.7374], ["Hf", 0.2807, 0.4725, 0.4973], ["O", 0.8786, 0.1702, 0.2847], ["Hf", 0.7719, 0.1936, 0.7386], ["Mg", 0.3554, 0.3261, 0.6276], ["Mg", 0.8444, 0.268, 0.6143], ["Mg", 0.1208, 0.6192, 0.449], ["Mg", 0.9141, 0.5155, 0.797], ["Mg", 0.2688, 0.1805, 0.7498], ["O", 0.0127, 0.979, 0.2988], ["Mg", 0.4636, 0.4184, 0.2781], ["O", 0.1566, 0.9583, 0.415], ["Mg", 0.5295, 0.7506, 0.2681], ["O", 0.4554, 0.9205, 0.5049], ["O", 0.1212, 0.5354, 0.704], ["Hf", 0.5362, 0.1355, 0.6349], ["O", 0.4853, 0.4964, 0.3473], ["Mg", 0.6882, 0.4225, 0.5866], ["O", 0.588, 0.669, 0.7865], ["Mg", 0.0489, 0.1544, 0.6415], ["O", 0.0746, 0.6839, 0.3815], ["Mg", 0.9686, 0.3471, 0.5155], ["O", 0.1514, 0.5451, 0.5247], ["O", 0.3146, 0.4387, 0.5763], ["Mg", 0.7105, 0.7307, 0.3731], ["O", 0.62, 0.5752, 0.6884], ["O", 0.8411, 0.6032, 0.6174], ["O", 0.293, 0.1083, 0.5006], ["Mg", 0.3019, 0.8087, 0.5577], ["O", 0.6783, 0.7372, 0.5901], ["O", 0.5105, 0.5788, 0.2375], ["O", 0.5615, 0.2176, 0.565], ["Hf", 0.8172, 0.7677, 0.648], ["O", 0.5594, 0.0654, 0.3133], ["O", 0.5677, 0.0157, 0.6998], ["Mg", 0.7788, 0.6985, 0.7738], ["O", 0.2134, 0.1344, 0.6126], ["O", 0.1142, 0.8743, 0.8961], ["O", 0.1071, 0.6838, 0.7994], ["O", 0.2145, 0.9054, 0.3107], ["Hf", 0.6848, 0.6621, 0.5045], ["O", 0.4357, 0.7129, 0.7115], ["O", 0.1007, 0.6238, 0.6185], ["O", 0.3746, 0.1834, 0.3922], ["O", 0.6077, 0.2234, 0.7651], ["O", 0.9135, 0.9639, 0.6152], ["Hf", 0.1865, 0.1617, 0.4398], ["Hf", 0.26, 0.6926, 0.7538], ["Mg", 0.0937, 0.3623, 0.7419], ["O", 0.1031, 0.854, 0.5842], ["O", 0.8623, 0.4169, 0.5611], ["O", 0.2752, 0.4115, 0.68], ["Mg", 0.8839, 0.5212, 0.3635], ["Hf", 0.0269, 0.841, 0.352], ["O", 0.4147, 0.2306, 0.2807], ["O", 0.8646, 0.64, 0.8357], ["O", 0.0762, 0.1912, 0.3819], ["O", 0.1137, 0.2101, 0.7845], ["Hf", 0.7581, 0.2487, 0.423], ["Hf", 0.4307, 0.0259, 0.7554], ["O", 0.7682, 0.0805, 0.3944], ["O", 0.5659, 0.7718, 0.4041], ["O", 0.6997, 0.8882, 0.3116], ["O", 0.376, 0.3603, 0.4586], ["O", 0.3683, 0.6995, 0.6053], ["O", 0.0338, 0.3107, 0.6025], ["O", 0.5868, 0.475, 0.5391], ["O", 0.7393, 0.2941, 0.6723], ["O", 0.948, 0.8911, 0.7976], ["Mg", 0.6234, 0.1074, 0.5258], ["O", 0.9206, 0.3495, 0.7783], ["O", 0.8948, 0.8972, 0.3935], ["Mg", 0.5972, 0.8473, 0.7616], ["Mg", 0.6866, 0.0561, 0.2641], ["Hf", 0.9339, 0.0203, 0.7461], ["O", 0.5637, 0.183, 0.4613], ["O", 0.7649, 0.0324, 0.7774], ["Mg", 0.07, 0.3628, 0.4035], ["O", 0.2719, 0.5124, 0.7841], ["Hf", 0.3946, 0.0854, 0.3264], ["Mg", 0.7546, 0.9442, 0.5736], ["O", 0.8436, 0.6685, 0.339], ["Mg", 0.483, 0.6238, 0.5819], ["Hf", 0.6252, 0.3892, 0.7134], ["O", 0.5673, 0.9002, 0.2202], ["O", 0.3871, 0.7161, 0.3191], ["Mg", 0.2558, 0.767, 0.3434], ["Hf", 0.4582, 0.5451, 0.7325], ["O", 0.3672, 0.9523, 0.6158], ["Mg", 0.9774, 0.6055, 0.6797], ["O", 0.5383, 0.3349, 0.6426], ["Mg", 0.4261, 0.8387, 0.6599], ["O", 0.2453, 0.5419, 0.4237], ["O", 0.4767, 0.641, 0.5063], ["Hf", 0.5292, 0.397, 0.4006], ["Mg", 0.4757, 0.2793, 0.5119], ["Hf", 0.8919, 0.0529, 0.3368], ["O", 0.2638, 0.0221, 0.7938], ["O", 0.882, 0.6924, 0.5085], ["O", 0.4275, 0.8613, 0.7912], ["Mg", 0.4031, 0.6108, 0.3753], ["O", 0.1744, 0.7943, 0.4911], ["O", 0.9405, 0.4222, 0.4465], ["Mg", 0.1286, 0.0292, 0.5511], ["O", 0.6604, 0.5861, 0.4337], ["O", 0.1085, 0.069, 0.7031], ["O", 0.924, 0.3597, 0.3545], ["O", 0.0023, 0.797, 0.6836], ["O", 0.8027, 0.1678, 0.4907], ["O", 0.7805, 0.8435, 0.7145], ["O", 0.4506, 0.3605, 0.7521], ["Hf", 0.3509, 0.9876, 0.4556], ["Mg", 0.539, 0.8189, 0.4716], ["Hf", 0.1926, 0.5022, 0.6257], ["Mg", 0.8584, 0.0274, 0.4576], ["O", 0.1081, 0.2907, 0.4766], ["H", 0.4999, 0.898, 0.1962], ["H", 0.9049, 0.3011, 0.3229], ["H", 0.5211, 0.5831, 0.2007], ["H", 0.0774, 0.0213, 0.2707], ["H", 0.1072, 0.2221, 0.8208], ["H", 0.1448, 0.9304, 0.9272], ["H", 0.8308, 0.6404, 0.8698], ["H", 0.2952, 0.51, 0.8196]]}, "structure_after_r2scan": {"lattice_angstrom": [[10.97, 0.0, 0.0], [-5.485, 9.5, 0.0], [0.0, 0.0, 25.965]], "sites_fractional": [["W", 0.2273, 0.7263, 0.0582], ["S", 0.895, 0.394, 0.9977], ["S", 0.8945, 0.3929, 0.1187], ["W", 0.3951, 0.0607, 0.0582], ["S", 0.0605, 0.7254, 0.9981], ["S", 0.0612, 0.7266, 0.119], ["W", 0.2278, 0.2273, 0.0583], ["S", 0.8952, 0.8935, 0.9975], ["S", 0.8943, 0.8934, 0.1186], ["W", 0.3949, 0.5604, 0.0579], ["S", 0.0615, 0.2271, 0.9977], ["S", 0.061, 0.2267, 0.1187], ["W", 0.5617, 0.8939, 0.0579], ["S", 0.2278, 0.5602, 0.9976], ["S", 0.2284, 0.5601, 0.1186], ["W", 0.5613, 0.3934, 0.0581], ["S", 0.2282, 0.0608, 0.9984], ["S", 0.228, 0.0603, 0.1187], ["W", 0.7281, 0.7271, 0.0579], ["S", 0.3946, 0.3934, 0.9976], ["S", 0.3948, 0.3938, 0.1185], ["W", 0.8948, 0.0602, 0.058], ["S", 0.5615, 0.7271, 0.9974], ["S", 0.5617, 0.7273, 0.118], ["W", 0.7282, 0.2269, 0.0579], ["S", 0.3941, 0.8934, 0.9977], ["S", 0.3944, 0.8936, 0.118], ["W", 0.8947, 0.56, 0.0585], ["S", 0.5615, 0.227, 0.9976], ["S", 0.5618, 0.227, 0.1186], ["W", 0.061, 0.8928, 0.0583], ["S", 0.7285, 0.5601, 0.9977], ["S", 0.7275, 0.5603, 0.1186], ["W", 0.0614, 0.3935, 0.0582], ["S", 0.7283, 0.0603, 0.9974], ["S", 0.7284, 0.0606, 0.1182], ["O", 0.02, 0.0119, 0.4882], ["O", 0.3604, 0.0983, 0.6947], ["O", 0.7189, 0.8638, 0.5025], ["Hf", 0.968, 0.6248, 0.5641], ["O", 0.6826, 0.3617, 0.3852], ["Mg", 0.5562, 0.9098, 0.3596], ["O", 0.6662, 0.0591, 0.5982], ["Mg", 0.0126, 0.8343, 0.4676], ["O", 0.9192, 0.1753, 0.7002], ["O", 0.3863, 0.9151, 0.3908], ["O", 0.2532, 0.8308, 0.7084], ["Hf", 0.1649, 0.9367, 0.6558], ["Hf", 0.0752, 0.8407, 0.8239], ["O", 0.7947, 0.5283, 0.7395], ["Hf", 0.2732, 0.4603, 0.4978], ["O", 0.8767, 0.1644, 0.2844], ["Hf", 0.754, 0.18, 0.7391], ["Mg", 0.3375, 0.31, 0.6289], ["Mg", 0.8278, 0.2518, 0.6157], ["Mg", 0.1116, 0.6092, 0.4506], ["Mg", 0.8946, 0.5023, 0.7982], ["Mg", 0.2488, 0.1655, 0.7507], ["O", 0.0044, 0.9698, 0.2982], ["Mg", 0.4519, 0.4092, 0.279], ["O", 0.1496, 0.9493, 0.4148], ["Mg", 0.5239, 0.746, 0.2679], ["O", 0.4467, 0.9058, 0.5048], ["O", 0.1026, 0.5221, 0.7033], ["Hf", 0.5156, 0.1172, 0.6345], ["O", 0.477, 0.489, 0.3475], ["Mg", 0.6733, 0.4062, 0.5884], ["O", 0.5658, 0.65, 0.7883], ["Mg", 0.0336, 0.1426, 0.6421], ["O", 0.0666, 0.6762, 0.3828], ["Mg", 0.9608, 0.3377, 0.5182], ["O", 0.1477, 0.5356, 0.5267], ["O", 0.3014, 0.4221, 0.5764], ["Mg", 0.703, 0.7228, 0.3737], ["O", 0.5957, 0.5577, 0.6872], ["O", 0.8242, 0.5857, 0.6208], ["O", 0.2874, 0.0986, 0.5], ["Mg", 0.2917, 0.7833, 0.5564], ["O", 0.6695, 0.7211, 0.5895], ["O", 0.5012, 0.571, 0.2377], ["O", 0.5492, 0.2033, 0.5651], ["Hf", 0.7976, 0.7507, 0.6511], ["O", 0.5538, 0.0609, 0.3126], ["O", 0.5484, 0.0006, 0.6995], ["Mg", 0.7589, 0.6848, 0.7772], ["O", 0.1957, 0.1196, 0.6132], ["O", 0.1033, 0.8765, 0.897], ["O", 0.0875, 0.6724, 0.7992], ["O", 0.2071, 0.898, 0.3105], ["Hf", 0.6772, 0.6515, 0.5057], ["O", 0.4163, 0.6976, 0.7126], ["O", 0.0965, 0.6224, 0.6179], ["O", 0.3671, 0.1783, 0.3909], ["O", 0.588, 0.2075, 0.7658], ["O", 0.8863, 0.9506, 0.6239], ["Hf", 0.1804, 0.1525, 0.4391], ["Hf", 0.2411, 0.6786, 0.7543], ["Mg", 0.0739, 0.3483, 0.7417], ["O", 0.0702, 0.841, 0.5863], ["O", 0.8511, 0.4057, 0.5636], ["O", 0.2547, 0.396, 0.6801], ["Mg", 0.8753, 0.5133, 0.3646], ["Hf", 0.0191, 0.8331, 0.352], ["O", 0.4039, 0.2207, 0.2793], ["O", 0.849, 0.6285, 0.8389], ["O", 0.0712, 0.1842, 0.3812], ["O", 0.0914, 0.1939, 0.7844], ["Hf", 0.7513, 0.2405, 0.4248], ["Hf", 0.4124, 0.0108, 0.7551], ["O", 0.7634, 0.0744, 0.3951], ["O", 0.5577, 0.7648, 0.4036], ["O", 0.6927, 0.8842, 0.311], ["O", 0.3689, 0.3504, 0.4589], ["O", 0.3607, 0.6831, 0.6063], ["O", 0.0188, 0.2986, 0.6018], ["O", 0.5785, 0.4632, 0.5394], ["O", 0.7208, 0.2799, 0.6729], ["O", 0.9307, 0.8798, 0.7983], ["Mg", 0.6129, 0.0937, 0.5263], ["O", 0.9014, 0.3367, 0.779], ["O", 0.8876, 0.8897, 0.3929], ["Mg", 0.5779, 0.8305, 0.7634], ["Mg", 0.6833, 0.0484, 0.2655], ["Hf", 0.9133, 0.0046, 0.7447], ["O", 0.5549, 0.1691, 0.4616], ["O", 0.7458, 0.0178, 0.7773], ["Mg", 0.0624, 0.3537, 0.4052], ["O", 0.2502, 0.4962, 0.7843], ["Hf", 0.3872, 0.0778, 0.3263], ["Mg", 0.7385, 0.9283, 0.5761], ["O", 0.8362, 0.6602, 0.3389], ["Mg", 0.4734, 0.604, 0.5834], ["Hf", 0.605, 0.3734, 0.7136], ["O", 0.5657, 0.8972, 0.2183], ["O", 0.3792, 0.7099, 0.3182], ["Mg", 0.2477, 0.7596, 0.344], ["Hf", 0.4377, 0.529, 0.7333], ["O", 0.3458, 0.9338, 0.6144], ["Mg", 0.9619, 0.5915, 0.6809], ["O", 0.5191, 0.3176, 0.6428], ["Mg", 0.407, 0.8224, 0.6603], ["O", 0.2385, 0.5342, 0.4247], ["O", 0.4682, 0.6292, 0.5072], ["Hf", 0.5215, 0.391, 0.4012], ["Mg", 0.4693, 0.2686, 0.5115], ["Hf", 0.8875, 0.0472, 0.3374], ["O", 0.2449, 0.0073, 0.7941], ["O", 0.873, 0.6783, 0.507], ["O", 0.4081, 0.8464, 0.7919], ["Mg", 0.3946, 0.6045, 0.3749], ["O", 0.1678, 0.7869, 0.492], ["O", 0.9334, 0.4138, 0.4487], ["Mg", 0.127, 0.0205, 0.5498], ["O", 0.6501, 0.5796, 0.4339], ["O", 0.091, 0.0547, 0.7037], ["O", 0.9174, 0.3532, 0.356], ["O", 0.9842, 0.7816, 0.6864], ["O", 0.7949, 0.1586, 0.4923], ["O", 0.7579, 0.821, 0.7181], ["O", 0.4304, 0.3445, 0.7524], ["Hf", 0.3426, 0.9748, 0.4564], ["Mg", 0.5329, 0.8069, 0.472], ["Hf", 0.1786, 0.4906, 0.6246], ["Mg", 0.8524, 0.0201, 0.4597], ["O", 0.0999, 0.2796, 0.4763], ["H", 0.4897, 0.8994, 0.2009], ["H", 0.8997, 0.2965, 0.3242], ["H", 0.5216, 0.5759, 0.2016], ["H", 0.0764, 0.0156, 0.2726], ["H", 0.0839, 0.2062, 0.8207], ["H", 0.1628, 0.9604, 0.9164], ["H", 0.8112, 0.6254, 0.8725], ["H", 0.2723, 0.492, 0.8199]]}, "definitions": "The barrier for holes is the channel's valence edge less the insulator's, and that for electrons is the insulator's conduction edge less the channel's. By our own rule, the glass's valence edge passes over one filled level for every 20 anions, which in oxides usually puts it 0.2 to 0.7 eV under the highest, and with nitrogen can put it further. Its conduction edge passes over up to as many empty levels that are spread over fewer than ten atoms.", "run_times": ["r²SCAN and HSE06 on the channel in our DFT code, 2 runs (3 to 12 atoms): 22 to 28 s each on 16 vCPUs (AMD EPYC, Intel Xeon).", "melt, quench and vibrations of the glass with PET-MAD, 6 runs (113 atoms): 3,678 to 3,972 s each on 4 vCPUs (AMD EPYC).", "r²SCAN relaxation of the glass in our DFT code, 6 runs (113 atoms): 161 to 482 s each on 16 vCPUs (AMD EPYC, Intel Xeon).", "levels of the glass in our DFT code, once with HSE06 and twice with dielectric-dependent PBE0, 6 runs (113 atoms): 420 to 601 s each on 16 vCPUs (AMD EPYC).", "melt and quench of the film with PET-MAD, 16 runs (137 atoms): 1,039 to 3,076 s each on 4 vCPUs (AMD EPYC, Intel Xeon).", "relaxation of the sheet on the film with PET-MAD and D3, 16 runs (173 atoms): 368 to 714 s each on 4 vCPUs (AMD EPYC).", "r²SCAN+rVV10 relaxation of the stack in our DFT code, 16 runs (173 atoms): 63 to 278 s each on 16 vCPUs (AMD EPYC, Intel Xeon)."]}